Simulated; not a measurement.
{"formula": "Ca3GeN3", "space_group": "R-3", "property": "infrared spectrum", "method": {"name": "r²SCAN, from the harmonic vibrations at Γ and the Born charges", "program": "dft", "known_error": "In our tests of r²SCAN on 200 measured infrared and Raman lines of 41 crystals, half of the frequencies were within 1.6% and nine in ten within 7%, soft ones worst, but no intensity was compared with a measurement."}, "notes": ["By symmetry, the optical modes are 7Ag + 7Eg, seen in Raman spectra alone; and 6Au + 6Eu, seen in infrared spectra alone.", "The lines are at their harmonic, transverse frequencies. Stability away from Γ wasn't calculated. Intensities are areas, averaged over directions and for a mole of the formula as it's written. A relative one has the largest as 100, and is null where symmetry forbids the line. Brackets give the direction of the field that is absorbed. Only the main shares of the kinetic energy are given. A line with no motion named may still stretch bonds."], "caution": "Some of these results are doubtful; see the notes after them.", "structure": {"cell": {"a": 9.176, "c": 9.289}, "sites": [["Ca", "18f", 0.047, 0.2783, 0.1755], ["Ge", "6c", 0, 0, 0.3695], ["N", "18f", 0.0426, 0.2143, 0.6951]], "relaxed_in": "r²SCAN", "starting_structure": "a calculated one from the Open Quantum Materials Database"}, "values": {"infrared_active_lines": 12, "strongest_line_cm-1": 584, "its_intensity_km_per_mol": 1959, "total_intensity_km_per_mol": 6824, "highest_polar_longitudinal_frequency_cm-1": 681, "lines": [{"frequency_cm-1": 144, "symmetry": "Au (∥ c)", "relative_intensity": 0, "raman_active": false, "kinetic_energy": "Ca 90%"}, {"frequency_cm-1": 161, "symmetry": "Ag", "relative_intensity": null, "raman_active": true, "kinetic_energy": "Ca 99%"}, {"frequency_cm-1": 166, "symmetry": "Eu (⊥ c)", "relative_intensity": 3, "raman_active": false, "kinetic_energy": "Ca 62%, Ge 19%, N 18%"}, {"frequency_cm-1": 171, "symmetry": "Eg", "relative_intensity": null, "raman_active": true, "kinetic_energy": "Ca 55%, Ge 36%"}, {"frequency_cm-1": 187, "symmetry": "Au (∥ c)", "relative_intensity": 5, "raman_active": false, "kinetic_energy": "Ca 52%, Ge 40%"}, {"frequency_cm-1": 197, "symmetry": "Ag", "relative_intensity": null, "raman_active": true, "kinetic_energy": "Ca 83%"}, {"frequency_cm-1": 198, "symmetry": "Eg", "relative_intensity": null, "raman_active": true, "kinetic_energy": "Ca 60%, Ge 30%"}, {"frequency_cm-1": 199, "symmetry": "Eu (⊥ c)", "relative_intensity": 9, "raman_active": false, "kinetic_energy": "Ca 88%"}, {"frequency_cm-1": 239, "symmetry": "Ag", "relative_intensity": null, "raman_active": true, "kinetic_energy": "Ca 79%"}, {"frequency_cm-1": 241, "symmetry": "Eg", "relative_intensity": null, "raman_active": true, "kinetic_energy": "Ca 82%"}, {"frequency_cm-1": 265, "symmetry": "Ag", "relative_intensity": null, "raman_active": true, "kinetic_energy": "N 48%, Ca 29%, Ge 23%"}, {"frequency_cm-1": 271, "symmetry": "Eu (⊥ c)", "relative_intensity": 35, "raman_active": false, "kinetic_energy": "Ca 70%, Ge 18%"}, {"frequency_cm-1": 292, "symmetry": "Au (∥ c)", "relative_intensity": 25, "raman_active": false, "kinetic_energy": "Ca 83%, N 15%"}, {"frequency_cm-1": 295, "symmetry": "Eg", "relative_intensity": null, "raman_active": true, "kinetic_energy": "Ca 78%, N 22%"}, {"frequency_cm-1": 313, "symmetry": "Au (∥ c)", "relative_intensity": 8, "raman_active": false, "kinetic_energy": "N 77%", "motion": "turns GeN₃ groups"}, {"frequency_cm-1": 324, "symmetry": "Eu (⊥ c)", "relative_intensity": 18, "raman_active": false, "kinetic_energy": "N 73%, Ca 24%", "motion": "turns GeN₃ groups"}, {"frequency_cm-1": 326, "symmetry": "Eg", "relative_intensity": null, "raman_active": true, "kinetic_energy": "N 59%, Ca 23%, Ge 18%", "motion": "turns GeN₃ groups"}, {"frequency_cm-1": 354, "symmetry": "Ag", "relative_intensity": null, "raman_active": true, "kinetic_energy": "N 65%, Ge 25%", "motion": "turns GeN₃ groups"}, {"frequency_cm-1": 390, "symmetry": "Au (∥ c)", "relative_intensity": 58, "raman_active": false, "kinetic_energy": "N 80%"}, {"frequency_cm-1": 406, "symmetry": "Eu (⊥ c)", "relative_intensity": 80, "raman_active": false, "kinetic_energy": "N 89%", "motion": "bends GeN₃ groups"}, {"frequency_cm-1": 425, "symmetry": "Ag", "relative_intensity": null, "raman_active": true, "kinetic_energy": "N 79%, Ge 21%", "motion": "bends GeN₃ groups"}, {"frequency_cm-1": 476, "symmetry": "Eg", "relative_intensity": null, "raman_active": true, "kinetic_energy": "N 96%", "motion": "bends GeN₃ groups"}, {"frequency_cm-1": 584, "symmetry": "Eu (⊥ c)", "relative_intensity": 100, "raman_active": false, "kinetic_energy": "N 88%", "motion": "stretches Ge–N antisymmetrically"}, {"frequency_cm-1": 593, "symmetry": "Eg", "relative_intensity": null, "raman_active": true, "kinetic_energy": "N 89%", "motion": "stretches Ge–N antisymmetrically"}, {"frequency_cm-1": 621, "symmetry": "Au (∥ c)", "relative_intensity": 7, "raman_active": false, "kinetic_energy": "N 99%", "motion": "stretches Ge–N symmetrically"}, {"frequency_cm-1": 652, "symmetry": "Ag", "relative_intensity": null, "raman_active": true, "kinetic_energy": "N 96%", "motion": "stretches Ge–N symmetrically"}]}, "ground_state": {"method": "r²SCAN", "program": "dft", "energy_above_hull_meV_per_atom": 0, "magnetic_order": "none"}, "notes_on_the_results": {"notes": ["The second strongest line, at 406 cm⁻¹, is 80% as strong as the strongest, so a small error could make them change places.", "The Born charges, as means over directions and each element's atoms, are 2.22 for Ca, 2.03 for Ge and −2.90 for N.", "The remaining notes are on the crystal's structure and ground state.", "At its size, the gap in r²SCAN is typically 20 to 40% too narrow, by our tests, and can be under half the real one."]}, "run_times": {"this_property": ["r²SCAN DFPT Γ-point phonons, permittivity and Born charges with their ground state (14 atoms, 5×5×5 k-mesh, 5×5×5 k-mesh for the density and further k-points of its own for the field's response): 45 s on 16 vCPUs (AMD EPYC)."]}}